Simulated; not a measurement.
{"fragment": "AlI3", "formula": "AlI3", "covered_by": "I*, 9 in the cell, or 6.6 a nm²", "face": "γ-TiAl(110)", "about": "Part of a network of reactions for the thermal atomic layer deposition of TiAl on itself. The slab was cut from the crystal at rev-vdW-DF2's lattice (a = 2.808, c = 4.064 Å), and is 8.4 Å thick, with its lowest 57% of atoms held and Al outermost. Its indices are those of the usual four-atom cell, whose a is √2 times that one. In rev-vdW-DF2 it had the lowest surface energy, by only 1 to 3%, of 8 endings of 5 low-index faces that aren't polar, each in its smallest cell, at chemical potentials midway between those of the film's equilibria with its two neighbouring solids. In rev-vdW-DF2's tests of this slab with Cl, CO and an adatom, a finer k-mesh than the energies' moved an energy of adsorption by up to 0.02 eV (1.3%), a wider cell (where the site was the same) by 0.02 eV (1.4%), and more held layers by 0.09 eV (6.0%), where the percentages are of those energies' mean size. The film is taken to be this form of the crystal, though it may grow in another, or be amorphous. The clean slab has no moment in rev-vdW-DF2, but r²SCAN+rVV10 has a magnetic state that is 5 meV an atom lower, which isn't used.", "method": "Plane-wave PAW DFT in our DFT code. rev-vdW-DF2 made the structures and vibrations, from starts that learned potentials proposed, and r²SCAN+rVV10, optB88-vdW and RPBE are single points on those structures. optB88-vdW is close kin to rev-vdW-DF2, so their agreement shows little. RPBE has no dispersion, so it binds large fragments too weakly, to the slab and to each other. A star marks what is adsorbed. Energies are electronic, with no zero-point energy unless they say so. PET-MAD ran with D3 dispersion. The slab is Al48Ti36, with its lowest 48 atoms held, in a cell of 1.37 nm² by 30 Å, with a dipole correction. Its k-mesh is 2×2 shifted for structures and 3×3 for energies, which are extrapolated from a Gaussian smearing of 0.2 eV. Each energy had a search for lower electronic states. rev-vdW-DF2's also tested for a magnet, and the other methods have spin only where it found one. In a bond or a structure the slab's atoms are marked (s) and the layer's (l), and z is from the slab's highest atom under the layer alone. Atoms count as bonded within 1.22 times the sum of their covalent radii plus 0.1 Å, and hollows of different stacking aren't told apart. Wavenumbers are with the slab held still, so by the reduced mass the stretch of a bond to one of its atoms is too low, by up to about half where that atom is much the lighter. The layer is held still too, so the stretch of a heavy atom's bond to one of its light atoms can be several times too low. The layer's copies are spectators, and whatever the equation names is added to them. Every structure has that same count, which stay whole on the slab but are arranged anew, and its energy is taken against the layer alone, as its own search arranged it, which needn't be the lowest way. What is added can squeeze the spectators into the rest of a small cell, which can cost more than on a wide face at this coverage. Only a metal atom that is added, bare or in a complex, may bond to spectators, and not if one of its ligands is their like. Any other bond to one counts as another species, and so as another step. Whether such a layer would form, or last at a process's temperature, isn't tested here.", "the_layer_alone_in_rev-vdW-DF2": {"copies_by_their_bonds": {"I to 2 Al": 5, "I to 1 Al": 2, "I to 2 Al and 2 Ti": 1, "I to 1 Al and 2 Ti": 1}, "it_rebuilds_the_face": "It moves atoms of the slab by up to about 1.4 Å."}, "known_errors": ["Against 9 binding energies of H, O and small molecules on Ru, Rh and Ir, derived from measurements, the mean absolute error was 0.33 eV (29% of the mean size) in rev-vdW-DF2, 0.49 (43%) in r²SCAN+rVV10, 0.33 (29%) in optB88-vdW and 0.29 (25%) in RPBE. In rev-vdW-DF2, all of them were too strong. RPBE's error is mostly that of NH₃ and two alkanes, which it binds too weakly or not at all. In rev-vdW-DF2, 7 differences between them of over 0.2 eV (0.61 on average) were 25% off, and 100% had the right sign. So rev-vdW-DF2 missed our pass mark (0.2 eV and 25%, with differences under 50% off and 85% right in sign). Trends between faces are barely tested. No measured case had a halogen, a precursor or a large ligand, or was on Mo or a compound.", "In all 26 whole reactions that were checked against tabulated enthalpies (of metal halides, carbonyls and RuO₄), all four methods put the way from the gaseous precursor to the film too far uphill, by a mean 1.6 to 1.9 eV a molecule (47% to 57% of the mean size). Their spread doesn't show this error, and how it's shared among the steps is unknown.", "That check is of clean faces. Among spectators only two values were checked, water's binding among O on Ru and CO's barrier to burning among O on Rh (with 0.44 of a layer, against the measured 0.5), and the mean absolute error was 0.18 eV (20% of the mean size) in rev-vdW-DF2, 0.33 (37%) in r²SCAN+rVV10, 0.18 (21%) in optB88-vdW and 0.27 (30%) in RPBE. These are too few for a pass.", "A lower arrangement may exist. A fragment that is no step's reactant has seldom had such a start.", "Of 161 random states and tops on covered faces, a search twice as long from another seed found one lower by over 0.1 eV for 29 (18%), by 1.12 eV at most, and only a higher one for 25. It found one for 1 of the 2 that had none.", "In 14 random cases with no spin in the narrower cells, VASP's r²SCAN+rVV10 gave the saddles' heights over their two ends within 0.008 eV of this program's on average (1.0% of their mean size), and 0.04 eV at worst."], "search": "The learned potential PET-MAD relaxed 112 starts, and then 64 changes to the lowest. The starts brought the free molecule down onto the layer or into a hole in it, or took its poses from the clean face, so a lower form may lie behind a barrier. Some were set aside, as it bonded to a spectator (39 starts); one of the slab's atoms left its site (25 starts); a spectator rose out of contact with the slab (3 starts); two spectators came within bonding distance (3 starts); it broke up (1 start). Another learned potential relaxed the lowest again. DFT relaxed 5 of the proposed structures.", "reaction": "AlI3(g) → AlI3*", "in_rev-vdW-DF2": {"bonded": "Al to 3 Al and 1 Ti; I to 1 Al (×3)", "bonds_to_the_slab_Å": {"Al1–Al(s)": [2.67, 2.72, 2.74], "Al1–Ti(s)": [2.78], "I2–Al(s)": [2.71], "I3–Al(s)": [2.91], "I4–Al(s)": [2.92]}, "own_bonds_Å": {"Al1–I2": 2.71, "Al1–I3": 2.7, "Al1–I4": 2.69}, "bader_charge_e": -1.02, "bader_charges_e": {"Al1": 0.98, "I2": -0.68, "I3": -0.66, "I4": -0.66}, "work_function_eV": {"the_layer_alone": 4.96, "with_it": 5.04}, "to_the_nearest_spectators_Å": ["I3–I(l) 3.57", "I4–I(l) 3.60", "I2–I(l) 3.61"], "structure_Å": "Al1 0.00 0.00 0.85; I2 -0.10 -2.18 2.46; I3 -2.10 0.97 2.25; I4 2.08 0.91 2.30; Ti(s) -0.02 -0.63 -1.86; Al(s) -1.06 -2.35 -0.06; Al(s) 2.14 0.68 -0.61; Al(s) -2.19 0.61 -0.64; I(l) -4.16 3.48 0.76; I(l) 4.04 3.53 0.80; I(l) -2.14 -5.14 2.20"}, "notes": ["On the clean face it relaxed to AlI2* + I*."], "doubts": ["Some of these results are doubtful; see the notes after them."], "notes_on_the_results": {"doubts": ["AlI3*, with the layer, moves an atom of the slab by about 1.21 Å, so it doesn't simply lie on the face as that was cut.", "In rev-vdW-DF2 3 of 5 starts of AlI3* didn't stay as they were. The lowest of those bonded to a spectator, or changed or pushed off one, 1.44 eV below the given state, which may be short-lived."]}, "run_times": ["a search for a fragment's layers with the learned potential PET-MAD (98 atoms): 3,513 s on 16 vCPUs (AMD EPYC).", "anneals by molecular dynamics, and relaxations with a learned potential, and not DFT (93 atoms): 128 s on one shared H100.", "relaxations with a learned potential, and not DFT, 2 runs (93 to 97 atoms): 1 to 2 s each on one shared H100.", "rev-vdW-DF2 relaxation of a slab in our DFT code, 10 runs (93 to 97 atoms): 62 to 654 s each on 16 vCPUs (AMD EPYC, Intel Xeon).", "rev-vdW-DF2 single point on a slab in our DFT code, with a search for lower electronic states, 5 runs (93 to 97 atoms): 27 to 698 s each on 16 vCPUs (AMD EPYC, Intel Xeon).", "a search for a fragment's poses with the learned potential PET-MAD (88 atoms): 600 s on 16 vCPUs (AMD EPYC).", "a search for a fragment's poses among spectators with the learned potential PET-MAD (97 atoms): 1,058 s on 16 vCPUs (Intel Xeon).", "r²SCAN+rVV10 single point on a slab in our DFT code, with a search for lower electronic states, 2 runs (93 to 97 atoms): 153 to 208 s each on 16 vCPUs (AMD EPYC).", "optB88-vdW single point on a slab in our DFT code, with a search for lower electronic states, 2 runs (93 to 97 atoms): 44 to 73 s each on 16 vCPUs (AMD EPYC).", "RPBE single point on a slab in our DFT code, with a search for lower electronic states, 2 runs (93 to 97 atoms): 68 to 154 s each on 16 vCPUs (AMD EPYC, Intel Xeon).", "rev-vdW-DF2 force constants of an adsorbate by finite differences in our DFT code (97 atoms): 406 s on 16 vCPUs (AMD EPYC)."]}